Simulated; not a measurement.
{"formula": "YMnCoGe2", "space_group": "I-4m2", "property": "plasma frequency and Fermi velocity", "method": {"name": "r²SCAN", "program": "The DFT code and BoltzTraP2 26.3.1", "known_error": "In our tests on 28 metals, its plasma frequencies missed the measured ones by 13% in the median and were mostly too high, most of all in the magnets Fe and FeSn, at 1.7 and 2.6 times the measured."}, "notes": ["BoltzTraP2 interpolated the bands from 315 irreducible k-points. The sums over the Fermi surface are at 300 K, without spin–orbit coupling. The plasma frequency is Drude's, unscreened. All electrons are taken to have one mean free path λ, which isn't calculated. Correlations that make electrons heavier are left out.", "These are the figures of the magnetic order that is given, and can change much with that order.", "The remaining notes are on the crystal's structure and ground state.", "r²SCAN puts the magnetic metals Cr, Fe and Co too low in energy beside many of their compounds, so one that has been made can seem unstable, most of all where that element is among its competing phases.", "r²SCAN can give a metal moments that are too large, or that the real one lacks, and can choose the wrong order."], "caution": "Some of these results are doubtful; see the notes after them.", "structure": {"cell": {"a": 3.995, "c": 10.511}, "sites": [["Y", "2a", 0, 0, 0], ["Mn", "2c", 0, 0.5, 0.25], ["Co", "2d", 0, 0.5, 0.75], ["Ge", "4e", 0, 0, 0.3799]], "relaxed_in": "r²SCAN", "starting_structure": "a calculated one from the Alexandria database"}, "values": {"plasma_frequency_eV": 0.54, "rms_fermi_velocity_1e5_m_per_s": 1.59, "resistivity_times_mean_free_path_1e-16_ohm_m2": 304, "lowest_plasma_frequency_eV": 0.46, "highest_plasma_frequency_eV": 0.69, "resistivity_times_mean_free_path_along_best_axis_1e-16_ohm_m2": 230, "resistivity_times_mean_free_path_along_worst_axis_1e-16_ohm_m2": 362}, "ground_state": {"method": "r²SCAN", "program": "dft", "energy_above_hull_meV_per_atom": 12, "magnetic_order": "antiferromagnetic"}, "notes_on_the_results": {"notes": ["The plasma frequency is 0.46 eV in the ab plane and 0.69 along c, with a root mean square of 0.54. On their own k-mesh, these sums have 0.075 states per eV and atom at the Fermi level.", "The resistivity times λ is 362 × 10⁻¹⁶ Ω m² in the ab plane and 230 along c, with a harmonic mean of 304.", "In this method it has few carriers, whose number rests on a slight overlap of the bands, so these figures are only rough."]}, "run_times": {"this_property": ["r²SCAN single point with band energies, 5 runs (10 atoms, 588 k-points, spin-polarised): from 25 s (bands at 56 k-points) to 67 s (bands at 320 k-points) on 16 vCPUs (AMD EPYC), summing to 3.6 min.", "BoltzTraP2, band interpolation and Boltzmann transport, 3 runs (10 atoms, 12 bands): from 4 s (56 irreducible k-points) to 5 s (315 irreducible k-points) on 4 vCPUs (AMD EPYC), summing to 13 s.", "Together these used 58 vCPU-minutes."]}}